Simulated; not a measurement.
{"formula": "CdS", "space_group": "F-43m", "property": "effective masses", "method": {"name": "r²SCAN without spin–orbit coupling or phonons, as the bare bands' conductivity masses, averaged over each edge's carriers at 300 K", "program": "The DFT code and BoltzTraP2 26.3.1", "known_error": "In our tests against HSE06 with spin–orbit coupling, r²SCAN's mean masses were 8% off for the electrons of 12 semiconductors and 13% off for the holes of nine, which were mostly too light."}, "notes": ["The distance to the next band is the least at one k-point, among the states within 0.1 eV of the edge.", "The remaining notes are on the crystal's structure and ground state.", "The gap in r²SCAN is typically 20 to 30% too narrow, by our tests."], "values": {"electron_mass_mₑ": 0.17, "electron_density_of_states_mass_mₑ": 0.16, "effective_density_of_conduction_states_at_300_K_per_cm3": 1.6e+18, "conduction_bottom_at": "Γ", "distance_to_the_next_conduction_band_eV": "over 5", "hole_mass_mₑ": 0.88, "hole_density_of_states_mass_mₑ": 2.4, "effective_density_of_valence_states_at_300_K_per_cm3": 9.1e+19, "valence_top_at": "Γ", "distance_to_the_next_valence_band_eV": 0.0}, "measured": ["Measured on CdS (P63mc): electron mass 0.2 m_e (at Γ).", "Measured on CdS (phase not stated): electron mass 0.21 m_e (weighted average over directions).", "Measured on CdS (P63mc): electron mass 0.2 m_e (300 K).", "Measured on CdS (wurtzite, zincblende): hole mass 0.8 m_e (300 K).", "Measured on CdS (phase not stated): hole mass 0.8 m_e (weighted average).", "Measured on CdS (wurtzite, P63mc): hole mass 0.8 m_e."], "structure": {"cell": {"a": 5.878}, "sites": [["Cd", "4a", 0, 0, 0], ["S", "4c", 0.25, 0.25, 0.25]], "relaxed_in": "r²SCAN", "starting_structure": "a measured one from the Crystallography Open Database"}, "ground_state": {"method": "r²SCAN", "program": "dft", "energy_above_hull_meV_per_atom": 0, "magnetic_order": "none"}, "notes_on_the_results": {"notes": ["Electrons, whose edge lies at Γ: 0.17 mₑ in all directions. Their density-of-states mass, with all bands and valleys, is 0.16 mₑ. At the edge's own wavevector, the next band lies 5.53 eV higher. Among the states within 0.1 eV of the edge, that vertical distance falls to about 5.36 eV.", "Three bands meet at the valence top."]}, "run_times": {"this_property": ["r²SCAN single point with band energies, 7 runs (2 atoms, 6×6×6 k-mesh): from 1 s (bands at 45 k-points) to 8 s (bands at 320 k-points) on 4 vCPUs, summing to 22 s.", "BoltzTraP2, band interpolation and Boltzmann transport (2 atoms, 4 bands, 399 irreducible k-points): 33 s on 4 vCPUs (AMD EPYC).", "Together these used 3.7 vCPU-minutes."]}}